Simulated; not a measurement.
{"formula": "CoNi3Si8", "space_group": "Pm-3m", "property": "orbital make-up of the electronic states", "method": {"name": "r²SCAN, with Löwdin's projections of the states", "program": "our DFT code", "known_error": "In our tests on 61 crystals, our DFT code and VASP agreed within 0.05 eV on a centre and 1 point on a share nine times in ten, but another choice of orbitals often changes a share by 10 to 60% of itself, and typically moves a centre by 0.1 eV, or by 0.3 for an early metal's d and 0.7 for a metal's p."}, "notes": ["Our DFT code projects the states on free atoms' orbitals, made orthogonal by Löwdin's method, and our own script averages over energy, so counts and shares are approximate.", "A shell's centre is the mean energy of the middle 80% of its filled states, over all its element's atoms, and its marks are the means around their 10% and 90% points. Its count includes its share of the bonds, so a formally empty shell has one too.", "Energies are from the Fermi level, and states are counted down to −12 eV, or −17 for Si 3p. A shell may have gaps between its marks, so its centre is a mean and needn't be a level. Weight in a distant band can pull a mark far out, and the centre too.", "Densities of states are of both spins, and are converged to about 5%, except beside narrow peaks and in dips. Those at the Fermi level are averaged over about 0.1 eV, so beside a steep edge they take in its tail.", "The rest of the states lies in shells that aren't named, such as most elements' outer s, or in no orbital, as between the atoms. Most metals' empty p shells aren't projected on, so their neighbours' counts and shares take in part of that weight."], "values": {"filled_shells": {"Co 3d": {"electrons_per_atom": 8.1, "centre_eV": -3.03, "lower_mark_eV": -5.5, "upper_mark_eV": -1.6}, "Ni 3d": {"electrons_per_atom": 8.9, "centre_eV": -3.91, "lower_mark_eV": -5.9, "upper_mark_eV": -2.4}, "Si 3p": {"electrons_per_atom": 2.8, "centre_eV": -5.29, "lower_mark_eV": -10.3, "upper_mark_eV": -1.6}}, "states_at_the_fermi_level_per_eV_per_atom": 0.14, "mean_states_per_eV_per_atom_in_ranges_from_the_fermi_level": {"−1.5 to 0 eV": 0.21, "−0.3 to 0 eV": 0.13, "0 to 0.3 eV": 0.16, "0 to 1.5 eV": 0.32}, "shares_at_the_fermi_level_percent": {"Si 3p": 41, "Ni 3d": 23, "Co 3d": 6, "the rest": 29}, "states_at_the_fermi_level_per_eV_per_atom_of_its_element": {"Co 3d": 0.11, "Ni 3d": 0.13, "Si 3p": 0.086}}, "structure": {"cell": {"a": 5.351}, "sites": [["Co", "1a", 0, 0, 0], ["Ni", "3c", 0, 0.5, 0.5], ["Si", "8g", 0.2481, 0.2481, 0.2481]], "relaxed_in": "r²SCAN", "starting_structure": "an ordered model of a disordered alloy, made by putting other elements into a structure from the Materials Project or the Crystallography Open Database and relaxing it with the learned potential PET-OMat"}, "ground_state": {"method": "r²SCAN", "program": "our DFT code", "energy_above_hull_meV_per_atom": 0, "magnetic_order": "none"}, "notes_on_the_results": {"notes": ["Within 1.5 eV of the Fermi level the density of states, per eV and atom and averaged over about 0.1 eV, is highest (0.51) at +1.35 eV. Within 1.5 eV of the Fermi level it is lowest (0.12) at −0.05 eV."]}, "run_times": {"this_property": ["Our DFT code, r²SCAN single point with density of states (12 atoms, 7×7×7 k-mesh, 12×12×12 k-mesh for the density of states): 19 s on 4 vCPUs (AMD EPYC)."]}}